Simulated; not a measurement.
{"formula": "NaBH4", "space_group": "P4_2/nmc", "property": "doping limits", "method": {"name": "r²SCAN supercells of the charged native defects, at one k-point, corrected for their size, and set against HSE06's band edges", "program": "VASP 6.6.1, with our DFT code for the band edges and the permittivity, and pydefect 0.10.1 for the correction", "known_error": "Where two crystals' limits differed by 0.75 eV or more, the one with the lower value had reached the higher measured carrier density in 26 of 26 p-type pairs, mostly against three oxides, and 36 of 47 n-type ones, and in wide gaps the limits can be too hopeful by 0.7 eV or more."}, "notes": ["A limit is the Fermi level at which the first of these native defects costs nothing, and says nothing of whether a dopant dissolves or is shallow.", "The remaining notes are on the crystal's structure and ground state.", "The gap in r²SCAN is typically 20 to 30% too narrow, by our tests."], "caution": "Some of these results are doubtful; see the notes after them.", "structure": {"origin_choice": 2, "cell": {"a": 4.294, "c": 5.802}, "sites": [["Na", "2a", 0.75, 0.25, 0.75], ["B", "2b", 0.75, 0.25, 0.25], ["H", "8g", 0.25, 0.5175, 0.6295]], "relaxed_in": "r²SCAN", "starting_structure": "a calculated one from the Materials Project"}, "values": {"host_band_gap_eV": 7.62, "p_type_limit_above_valence_band_eV": 4.71, "n_type_limit_below_conduction_band_eV": 1.44, "growth_for_these_limits": "the one that needs the least gas", "are_only_lower_bounds": true}, "ground_state": {"method": "r²SCAN", "program": "our DFT code", "energy_above_hull_meV_per_atom": 0, "magnetic_order": "none"}, "notes_on_the_results": {"notes": ["The limits are from vacancies of Na, B and H; the vacancy of a whole BH₄ ion; interstitial Na, B and H; the antisites Na on H, B on H and H on B. Net charges are in brackets, with any spin. With its electrons paired, each is taken at its usual charges, or, if it has none, at growing charges of both signs, up to one that is too great for it, and beyond 4 only as far as its ions' full charges lead. Unpaired electrons are tried where one of those states has a level for them. A listed state needn't be the defect's stable one anywhere in the gap, and at a high charge may include carriers that the host traps beside it. No molecular ion was calculated as an interstitial. The supercell has 96 atoms, and its images lie 10.4 Å apart. There, at one mean-value k-point, away from Γ, VASP relaxed 30 defect structures with PBEsol, and then, with r²SCAN, each defect's best at each charge that it held. A relaxation stops, often at its first step in the second functional, once it is predicted to gain under 4 meV more in the first or 8 meV in the second, and that gain is counted. One that runs out of steps may have up to 50 meV left. The size correction (after Kumagai and Oba) uses a static permittivity of 4.9 to 7.6 by axis.", "Aligned by the mean electrostatic potential, HSE06's valence-band top lies 0.55 eV below r²SCAN's, and its conduction-band bottom 0.25 eV above r²SCAN's, whose gap is 6.82 eV with the supercell's settings. The chemical potentials are bounded by the crystal's competing phases, calculated in our DFT code with r²SCAN at 0 K, and by H₂ at 1000 K and 1 bar, with free energies from CODATA and the NIST-JANAF tables. Any lower form of its own formula is ignored.", "p-type limit: 4.71 eV, counted from the valence-band top into the gap. With the Fermi level there, the BH₄ vacancy (+) costs nothing. This is with chemical potentials, counted from the elements at 0 K, of −0.10 eV for Na, −0.29 eV for B and −0.48 eV for H, in equilibrium with solid NaH from the Materials Project and solid Na₂B₁₂H₁₂ from the Materials Project. By these energies the crystal can't form from H₂ at 1000 K and 1 bar (−0.71 eV for H), so the growth that needs the least of that gas is taken, whether or not it is the best. For p-type doping it is usually the worst.", "In that growth, with the Fermi level at the valence-band top, the formation energies, in the order in which the donors would pin it, are −4.71 eV for the BH₄ vacancy (+), −3.72 eV for interstitial Na (+), −2.63 eV for the H vacancy (+), −3.54 eV for B on H (2+), −4.29 eV for interstitial B (3+), −1.39 eV for interstitial H (+), −3.37 eV for B on H (3+, spin 1/2), −2.16 eV for interstitial B (2+, spin 1/2) and 0.93 eV for B on H (+, spin 1/2). Where a defect costs more at a greater charge, by these energies it never takes that charge with the Fermi level in the gap. For Na on H (2+), Na on H (4+) and B on H (4+) there is only a rough estimate from PBEsol, by which each would pin the Fermi level later. Around the BH₄ vacancy (+), its 6 nearest Na (at first 2.90 to 3.04 Å away) move about 0.2 Å outwards, counted from where the ion's middle was.", "n-type limit: 1.44 eV, counted from the conduction-band bottom into the gap. With the Fermi level there, the Na vacancy (−) costs nothing. This is in the same growth.", "In that growth, with the Fermi level at the conduction-band bottom, the formation energies, in the order in which the acceptors would pin it, are −1.44 eV for the Na vacancy (−), −0.79 eV for the H vacancy (−), −0.40 eV for interstitial H (−), 0.41 eV for B on H (2−) and 1.14 eV for B on H (−, spin 1/2). For the B vacancy (3−), H on B (2−) and B on H (4−) there is only a rough estimate from PBEsol, by which each would pin the Fermi level later. Around the Na vacancy (−), its 12 nearest H (at first 2.42 to 2.53 Å away) move about 0.05 Å outwards, and its 2 nearest B (at first 2.90 Å away) move about 0.1 Å outwards.", "HSE06 often falls short in a gap this wide. DD-RSH-CAM, a hybrid whose exact exchange follows the crystal's screening in r²SCAN, puts the band edges 9.9 eV apart, by our DFT code and without spin–orbit coupling. With its edges in place of HSE06's, the same defects would give a p-type limit of 6.22 eV and an n-type limit of 2.26 eV. That can't be trusted across so large a difference, but the limits from HSE06 are probably too hopeful.", "Na on H (2−) and Na on H (−) are left out, since each doesn't hold that charge here, and gives electrons to the conduction band or to distant atoms. Whether a defect holds a charge was tested only in PBEsol or r²SCAN, so a state that is left out might be held with the Fermi level between r²SCAN's band edge and HSE06's."]}, "run_times": {"this_property": ["Our DFT code, r²SCAN single point, 2 runs (12 atoms): 5 s (96 k-points) and 5 s (360 k-points) on 4 vCPUs (Intel Xeon).", "Our DFT code, HSE06 single point with band energies (12 atoms, 54 k-points, bands at 4 k-points): 10 s on 16 vCPUs (AMD EPYC).", "Our DFT code, r²SCAN single point with band energies (12 atoms, 245 k-points, bands at 4 k-points): 4 s on 4 vCPUs (AMD EPYC).", "Our DFT code, r²SCAN DFPT Γ-point phonons, permittivity and Born charges with their ground state (12 atoms, 96 k-points, further k-points of its own for the field's response): 17 s on 4 vCPUs (Intel Xeon Platinum 8488C).", "pydefect, finite-size charge corrections, 44 runs: 2 to 4 s each on 4 vCPUs, summing to 1.7 min.", "Our DFT code, r²SCAN DFPT permittivity and Born charges with their ground state (12 atoms, 96 k-points, further k-points of its own for the field's response): 9 s on 4 vCPUs (Intel Xeon).", "Our DFT code, RPA@r²SCAN dielectric matrix at one q-point with its ground state (12 atoms, 4 k-points, 960 empty bands, 150 eV screening cutoff): 8 s on 16 vCPUs (AMD EPYC).", "Our DFT code, DD-RSH-CAM single point (12 atoms, 54 k-points): 9 s on 16 vCPUs (AMD EPYC).", "Our DFT code, DD-RSH-CAM's screened stand-in single point with band energies (12 atoms, 54 k-points, bands at 4 k-points): 15 s on 16 vCPUs (AMD EPYC).", "Its runs, timed or not, include those on the perfect crystal, and any on an element, but not those behind its hull of competing phases."]}}